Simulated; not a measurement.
{"formula": "ErB2C2", "space_group": "P4/mbm", "property": "surface energy and work function", "of": {"face": "(1 0 1)", "terminations": ["Er, with BC at 0.44 Å beneath it as cut", "BC, with BC at 0.59 Å beneath it as cut"]}, "method": {"name": "r²SCAN on a slab", "program": "our DFT code", "known_error": "In our r²SCAN tests, work functions were 0.2 eV too low on average and up to 0.7 (37 faces of 16 crystals), and five elements' mean surface energies within 21% of measurement; compounds' are untested."}, "notes": ["The surface stress is rough: in our test on one face of a metal, it went from 0.8 to 1.9 N/m with the mesh and the thickness.", "The cut breaks 23.6 Er–B (2.71 Å), 23.6 Er–C (2.65 Å), 5.9 B–C (1.59 Å) and 3.0 B–B (2.05 Å) bonds per nm², for the two new faces together.", "The slab's two sides differ, so its energy and stress are their means, and any pair of numbers is in the order of the terminations.", "The slab is bare and stoichiometric. A learned potential (PET-OMat) chose its cut and starting positions, from which r²SCAN relaxed it, with its middle held. A reconstruction may have been missed, and no other thickness was tried.", "The remaining notes are on the crystal's structure and ground state.", "Er is calculated as trivalent, with its 4f electrons held in the core, so their moment and levels are left out. Its PAW file is pslibrary's, regenerated with an added f projector that was set by agreement with VASP."], "structure": {"cell": {"a": 5.317, "c": 3.503}, "sites": [["Er", "2a", 0, 0, 0], ["B", "4h", 0.136, 0.636, 0.5], ["C", "4h", 0.3375, 0.8375, 0.5]], "relaxed_in": "r²SCAN", "starting_structure": "a measured one from the Crystallography Open Database", "slab": {"atoms": 40, "thickness_A": 11.7, "surface_cell": {"a": 5.32, "b": 6.37, "gamma": 90.0}}}, "values": {"mean_surface_energy_J_per_m2": 1.96, "work_function_eV": [2.7, 4.05], "mean_tensile_surface_stress_averaged_over_directions_N_per_m": 1.6, "outer_atoms_move_out_from_slab_middle_A": [{"Er": -0.17}, {"C": -0.17, "B": -0.11}]}, "ground_state": {"method": "r²SCAN", "program": "our DFT code", "energy_above_hull_meV_per_atom": 0, "magnetic_order_without_4f_moments": "none"}, "notes_on_the_results": {"notes": ["Another cut of this face gives 1.97 J/m²."]}, "run_times": {"this_property": ["The learned potential PET-OMat, first guess at the structure, which DFT may not use (10 atoms): 9 s on 4 vCPUs (AMD EPYC).", "The learned potential PET-OMat, screening and relaxations of candidate slabs, 3 runs (at most 112 atoms): from 90 s (1 face) to 5.7 min (12 faces) on 16 vCPUs (AMD EPYC), summing to 9.1 min.", "Our DFT code, r²SCAN relaxation in a fixed cell, 6 runs (cell with vacuum): from 16 s (30 atoms, 49 k-points, 5 steps) to 2.8 min (80 atoms, 24 k-points, 8 steps) on 16 vCPUs (Intel Xeon), summing to 6.8 min.", "Our DFT code, r²SCAN single point, 12 runs: from 6 s (10 atoms, 2,299 k-points) to 2.6 min (80 atoms, 54 k-points, cell with vacuum) on 16 vCPUs, summing to 9.8 min.", "Together these used 6.9 vCPU-hours.", "These runs were for 6 cuts of its faces together."]}}